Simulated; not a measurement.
{"formula": "V2CoAl", "space_group": "I4/mmm", "property": "magnetic moments under pressure", "method": {"name": "r²SCAN, from cells of slightly less and more volume with the shape and atoms relaxed, at 0 K", "program": "dft", "known_error": "In our tests of r²SCAN on three strongly magnetic metals, the net moment's fall with pressure was within 12% of the measured one in two of them, but three times too small in YFe₂, and in 29 crystals whose d ln m/d ln V was 1 or more, another meta-GGA found no magnetic order in half, and typically differed by a factor of two in the rest."}, "notes": ["The remaining notes are on the crystal's structure and ground state.", "r²SCAN puts the magnetic metals Cr, Fe and Co too low in energy beside many of their compounds, so one that has been made can seem unstable, most of all where that element is among its competing phases.", "r²SCAN can give a metal moments that are too large, or that the real one lacks, and can choose the wrong order."], "values": {"log_moment_slope_with_log_volume": 2.92, "hydrostatic_bulk_modulus_GPa": 180}, "structure": {"cell": {"a": 4.059, "c": 12.262}, "sites": [["V", "4c", 0, 0.5, 0], ["V", "4e", 0, 0, 0.1284], ["Co", "4d", 0, 0.5, 0.25], ["Al", "4e", 0, 0, 0.3597]], "relaxed_in": "r²SCAN", "starting_structure": "a calculated one from the Alexandria database"}, "ground_state": {"method": "r²SCAN", "program": "dft", "energy_above_hull_meV_per_atom": 55, "magnetic_order": "ferromagnetic"}, "notes_on_the_results": {"notes": ["With 2% less and more volume (steps of 0.02 in ln V), and the shape and atoms relaxed, in the same magnetic order, the pressure changes by +3.76 and −3.46 GPa, which is a bulk modulus of 180 GPa. Each 1% of volume changes a by 0.32% and c by 0.35%.", "The integral of the spin density's size, which is 0.33 μB per atom, changes by −5.83% when squeezed and by +5.84% when stretched, so d ln m/d ln V is 2.92. The net moment changes by −0.043 and +0.037 μB per formula unit."]}, "run_times": {"this_property": ["r²SCAN relaxation in a fixed cell, 5 runs (8 atoms, 864 k-points, spin-polarised): from 13 s (1 step) to 19 s (3 steps) on 16 vCPUs (AMD EPYC), summing to 75 s."]}}